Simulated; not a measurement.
{"formula": "NaYZrS4", "space_group": "P2/m", "property": "effective masses", "method": {"name": "r²SCAN without spin–orbit coupling or phonons, as the bare bands' conductivity masses, averaged over each edge's carriers at 300 K", "program": "The DFT code and BoltzTraP2 26.3.1", "known_error": "In our tests against HSE06 with spin–orbit coupling, r²SCAN's mean masses were 8% off for the electrons of 12 semiconductors and 13% off for the holes of nine, which were mostly too light."}, "notes": ["A carrier's mass is the harmonic mean over directions.", "The distance to the next band is the least at one k-point, among the states within 0.1 eV of the edge.", "The remaining notes are on the crystal's structure and ground state.", "The gap in r²SCAN is typically 20 to 30% too narrow, by our tests."], "values": {"electron_mass_mₑ": 0.72, "electron_masses_by_direction_mₑ": {"along b": 0.34, "at 4° from [101]": 1.0, "along [10−1]": 5.6}, "electron_density_of_states_mass_mₑ": 1.1, "effective_density_of_conduction_states_at_300_K_per_cm3": 2.9e+19, "conduction_bottom_at": "Γ", "distance_to_the_next_conduction_band_eV": 0.97, "hole_mass_mₑ": 0.76, "hole_masses_by_direction_mₑ": {"along b": 0.45, "along a": 0.63, "normal to the ab plane": 8.3}, "hole_density_of_states_mass_mₑ": 1.6, "effective_density_of_valence_states_at_300_K_per_cm3": 5.3e+19, "valence_top_at": "Γ", "distance_to_the_next_valence_band_eV": 0.0}, "structure": {"cell": {"a": 6.598, "b": 3.855, "c": 6.989, "beta": 107.8}, "sites": [["Na", "1a", 0, 0, 0], ["Y", "1f", 0, 0.5, 0.5], ["Zr", "1g", 0.5, 0, 0.5], ["S", "2m", 0.255, 0, 0.7186], ["S", "2n", 0.2774, 0.5, 0.2794]], "relaxed_in": "r²SCAN", "starting_structure": "a calculated one from the Materials Project"}, "ground_state": {"method": "r²SCAN", "program": "dft", "energy_above_hull_meV_per_atom": 45, "magnetic_order": "none"}, "run_times": {"this_property": ["r²SCAN single point with band energies (7 atoms, 54 k-points, bands at 91 k-points): 14 s on 4 vCPUs (Intel Xeon).", "r²SCAN single point with band energies, 4 runs (7 atoms, 54 k-points): from 3 s (bands at 292 k-points) to 8 s (bands at 320 k-points) on 16 vCPUs, summing to 21 s.", "BoltzTraP2, band interpolation and Boltzmann transport (7 atoms, 5 bands, 608 irreducible k-points): 11 s on 4 vCPUs (AMD EPYC).", "Together these used 7.3 vCPU-minutes."]}}